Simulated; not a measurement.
{"formula": "Rb2KTlCl4", "space_group": "P2/m", "property": "spin–orbit splittings at the band edges", "method": {"name": "r²SCAN with spin–orbit coupling", "program": "dft", "known_error": "In our tests on 11 semiconductors with no atom heavier than tellurium, r²SCAN's split-off energies were typically 5% under the measured ones (in Carrier and Wei, arXiv:cond-mat/0403409), while its gaps are usually too narrow, and its spin splittings have had only one test against measurement (Sakano et al., arXiv:1205.3005)."}, "notes": ["The bands, and so the gap, were made self-consistent with spin–orbit coupling, with no atom moved.", "The crystal has an inversion, which with time reversal keeps every level twofold, so no band's spins are split.", "Coordinates of k are in the reciprocal axes of the conventional cell.", "The remaining notes are on the crystal's structure and ground state.", "Without spin–orbit coupling, the gap in r²SCAN+rVV10 of a halide of Tl or Pb is typically about 10% too narrow.", "With spin–orbit coupling a gap in r²SCAN+rVV10 is usually too narrow, so it needn't be nearer the real one than the gap without."], "values": {"r²SCAN_gap_without_the_coupling_eV": 4.49, "r²SCAN_gap_with_the_coupling_eV": 4.22, "valence_top_at": "zone-boundary point k = (0.5, 0.5, 0)", "conduction_bottom_at": "zone-boundary point k = (0.5, 0, 0)", "valence_spin_splitting_meV": 0, "valence_spin_splitting_coefficient_α_eV_Å": 0, "conduction_spin_splitting_meV": 0, "conduction_spin_splitting_coefficient_α_eV_Å": 0}, "structure": {"cell": {"a": 7.845, "b": 4.54, "c": 7.891, "beta": 109.41}, "sites": [["Rb", "1a", 0, 0, 0], ["Rb", "1f", 0, 0.5, 0.5], ["K", "1e", 0.5, 0.5, 0], ["Tl", "1g", 0.5, 0, 0.5], ["Cl", "2m", 0.2608, 0, 0.7577], ["Cl", "2n", 0.2576, 0.5, 0.2478]], "relaxed_in": "r²SCAN+rVV10", "starting_structure": "a calculated one from the Alexandria database"}, "ground_state": {"method": "r²SCAN+rVV10", "program": "dft", "energy_above_hull_meV_per_atom": 14, "magnetic_order": "none"}, "notes_on_the_results": {"notes": ["Without the coupling, neither edge is a threefold level that lies clear of the other bands, so no split-off energy is given."]}, "run_times": {"this_property": ["r²SCAN single point, 2 runs (8 atoms): 6 s (32 k-points) and 11 s (128 k-points) on 4 vCPUs (Intel Xeon).", "r²SCAN single point with band energies, 2 runs (8 atoms, 32 k-points): 7 s (bands at 19 k-points) and 11 s (bands at 94 k-points) on 4 vCPUs (Intel Xeon).", "r²SCAN+SOC single point with band energies (8 atoms, 32 k-points, with a search for the band edges over many further k-points): 11 s on 16 vCPUs (Intel Xeon).", "Together these used 5.3 vCPU-minutes."]}}